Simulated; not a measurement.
{"formula": "Co2RhPt3", "space_group": "Cmmm", "property": "magnetocrystalline anisotropy and orbital moments", "method": {"name": "r²SCAN with spin–orbit coupling, in the projected form, by second variation, summed by tetrahedra", "program": "dft", "known_error": "On 20 ferromagnetic metals in our tests, given their measured structures and orders, it had the measured easy direction for 16 and the anisotropy constant within a factor of two for 10, but another order can reverse its sign. r²SCAN has no unique form for spins that can tilt. On 60 random magnets with small cells, in the DFT code but with smearing, older PAW data and coarser k-meshes, the spin–orbit part in its multicollinear form, which we trust less, differed from the projected form's by a median of 21%, and had the other sign for 6. In the projected form, second variation came within 10% of self-consistent runs for 56 of the 58 of those that had both."}, "notes": ["The anisotropy field is 2K/M, the magnetic hardness is √(K/μ₀M²), and the bound on the energy product is for a coercivity as large as that field.", "With so heavy an element, second variation can be a third off a self-consistent result.", "The anisotropy is for 0 K, and includes the dipolar energy. We haven't tested the orbital moments against measurements.", "An element's sites are numbered as they come in the structure.", "The remaining notes are on the crystal's structure and ground state.", "r²SCAN puts the magnetic metals Cr, Fe and Co too low in energy beside many of their compounds, so one that has been made can seem unstable, most of all where that element is among its competing phases.", "The magnetic orders were compared without spin–orbit coupling, which is strong on Rh, and can change which is lowest.", "r²SCAN can give a metal moments that are too large, or that the real one lacks, and can choose the wrong order."], "values": {"anisotropy_constant_MJ_per_m3": 4.9, "anisotropy_energy_meV_per_magnetic_atom": 1.3, "easy_axis": "c", "hard_axis": "a", "direction_is_clear_of_the_k_point_error": true, "anisotropy_field_T": 14, "magnetic_hardness_parameter": 2.76, "bound_on_the_energy_product_kJ_per_m3": 161, "spin_magnetisation_T": 0.9, "orbital_moments_μB": {"spins along c": {"Co1": 0.106, "Co2": 0.094, "Co3": 0.111, "Rh": 0.081, "Pt1": 0.083, "Pt2": 0.085}, "spins along b": {"Co1": 0.073, "Co2": 0.073, "Co3": 0.073, "Rh": 0.047, "Pt1": 0.076, "Pt2": 0.104}}}, "structure": {"cell": {"a": 3.811, "b": 11.386, "c": 7.655}, "sites": [["Co", "2a", 0, 0, 0], ["Co", "2d", 0, 0, 0.5], ["Co", "4i", 0, 0.3318, 0], ["Rh", "4j", 0, 0.3353, 0.5], ["Pt", "4l", 0, 0.5, 0.2412], ["Pt", "8n", 0, 0.1657, 0.2409]], "relaxed_in": "r²SCAN", "starting_structure": "a calculated one from the Alexandria database"}, "ground_state": {"method": "r²SCAN", "program": "dft", "energy_above_hull_meV_per_atom": 11, "magnetic_order": "ferromagnetic"}, "notes_on_the_results": {"notes": ["Spin–orbit coupling is added to the collinear state by second variation. In r²SCAN the spin moments within atomic spheres are Co1 2.25, Co2 2.32, Co3 2.21, Rh 0.99, Pt1 0.40, Pt2 0.42 μB. The magnetic atoms are taken to be those of Co1, Co2 and Co3.", "The easiest direction is c. Spins along b cost 1.27 meV per magnetic atom more, and along a, the hardest, 1.33. The barrier between the first two is K = 4.90 MJ/m³, to within about 0.18 from the k-points and how they are summed.", "In meV per magnetic atom, the energy along b less that along c is made of +1.39 from spin–orbit coupling in second variation with smearing, −0.10 from removing the smearing and −0.02 from the dipolar fields between the atoms (without a sample's shape). Half the change in each element's spin–orbit energy is Co +0.08, Rh −0.74, Pt +2.00. That splits what two elements cause together equally between them, and would add up to the first part if second order were exact.", "Orbital moments are means over a site's atoms, projected on orthogonalised (Löwdin) atomic orbitals, in second variation, and positive where parallel to the atom's spin.", "The dipolar part is summed over the spin density of the run without spin–orbit coupling. It leaves out each atom's field on itself, taking an atom to be all the points that lie nearest to it.", "In its projected form, r²SCAN sees the spin density only along the direction that is being tested, so a tilt of the spins away from that direction has no exchange field.", "The finest k-mesh has 8,100 points. The directions' energies are summed on it by tetrahedra, which have no smearing but converge more slowly with the k-mesh. The density, the spin and orbital moments and the elements' shares have a Gaussian smearing of 0.1 eV. The PAW data and the cutoff, of 627 eV, are the defaults of the DFT code."]}, "run_times": {"this_property": ["r²SCAN single point (12 atoms, 300 k-points, spin-polarised): 73 s on 8 vCPUs (Intel Xeon).", "NumPy and SciPy, dipolar sum over the spin density: 11 s on 8 vCPUs (Intel Xeon).", "r²SCAN single point with force-theorem magnetic anisotropy, continued from the converged state, 2 runs (12 atoms, 300 k-points, spin-polarised): 13 min (2,400-point k-mesh for the non-self-consistent bands) and 34 min (8,100-point k-mesh for the non-self-consistent bands) on 8 vCPUs (Intel Xeon).", "Together these used 6.5 vCPU-hours."]}}